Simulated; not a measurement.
{"material": "ZrO2 with uncompensated vacancies on 6.25% of the O sites, stress-free", "series": ["ZrO2 with n uncompensated anion vacancies, in a cell of 32 formula units, stress-free: the number n changes", "Fluorite oxides with 4 uncompensated anion vacancies, in a cell of 32 formula units, stress-free: the host changes"], "method": "Plane-wave PAW DFT in our DFT code, with static nuclei, in a neutral periodic cell of 32 formula units, Zr32O60. Structures were searched with the learned potential PET-MAD, which also proposed the steps, and relaxed on r²SCAN+rVV10's forces at the k-point (¼, ¼, ¼). Values in r²SCAN, PBEsol and LDA are each relaxed again in that functional, on its own lattice, and HSE06's are single points on the r²SCAN+rVV10 structures. Energies, gaps and charges are taken on four k-points that include Γ, after a search for lower electronic states, which also tries spin in the main method, and in the others if the gap is narrow. A gap is between the last filled and the first empty level there, a defect's included. The smooth cutoff is centred at 570 eV, or 510 eV in HSE06. The cell's edges are free and its angles held, but for the monoclinic phase's own. The polar phase's long axis is a, its polar and spacer layers alternate along b, and its polar axis is c. Space groups are those of the pure oxides. Each phase was tested for a plateau by relaxing its atoms further, towards 0.001 eV/Å, and then its cell if they moved, and any fall of over 0.5 meV per formula unit was kept. Coordinations are Hoppe's effective ones, with their weighted bond lengths. Uncompensated vacancies were put in one at a time, and r²SCAN+rVV10 tried each on every distinct site of each stress-free phase. The search for the tetragonal phase leans against forms in which Hf and Zr lose their eighth bond, and of two searches for a sevenfold phase, one that keeps it whole is preferred to one that half collapses. Two cells' levels are lined up by the mean electrostatic potential at their O atoms. There is no vibrational, surface or interface energy.", "known_errors": ["The checks against measurements give mean differences, for r²SCAN+rVV10 unless another method is named. Our marks were set beforehand. A value's is in brackets, and changes between compositions or stresses have to be within 50% of their size, with 80% going the right way.", "The polar phase's lattice constants, against measured ones of HfO2 with Ce, Y or Zr and of ZrO2: 0.6% off on 16 values (mark 1%). This met our marks.", "The HSE06 gap, against a film of Hf0.5Zr0.5O2: 6% too high on 1 value (mark 10%). This met our marks.", "The tetragonal phase's energy over the monoclinic's at 0 K, against the heats of that change in hot HfO2 and ZrO2: 28% too high on 2 values (mark 30%); the change is 98% off. This missed our marks.", "Whether the dopants with which one lab found a high remanent polarisation (Y, La, Sr, Ba, Nd, Sm and Er) favour polar over monoclinic HfO2, at 6.25%, more than those with a low one (Al, Ga, In, Mg, Co and Ni): 42 of 42 pairs go the right way. This met our marks. The order within either group wasn't tested.", "Which way HfO2's phases move with more Y, Sr, Ba, Mg or Ce, against experiment: 5 of 6 go the right way. This met our marks. The wrong one is Mg's.", "Other dopants weren't checked, nor the effects of vacancies or strain.", "VASP's r²SCAN+rVV10 differs by 6% on 23 energies (of 36 meV per formula unit on average).", "In undoped crystals, on 33 energies (of 47 meV per formula unit on average), the differences from the RPA are 6% for r²SCAN+rVV10, 33% for r²SCAN, 13% for PBEsol, 35% for LDA and 50% for HSE06.", "A doped cell's stress-free phases are searched twice, the second time harder. So a lower form may remain.", "Another quasi-random arrangement of the dopants changed 84 energies between phases by 24% on average, and 28 meV per formula unit at most."], "energy_over_the_polar_phase_meV_per_formula_unit": {"monoclinic (P2₁/c)": {"r²SCAN+rVV10": -23.0, "r²SCAN": -39.1, "PBEsol": -37.3, "LDA": -26.4, "HSE06": -50.7, "methods_agree_on_the_sign": "yes"}, "antipolar orthorhombic (Pbca)": {"r²SCAN+rVV10": -18.5, "r²SCAN": -15.3, "PBEsol": -16.9, "LDA": -18.7, "HSE06": -13.3, "methods_agree_on_the_sign": "yes"}, "tetragonal (P4₂/nmc)": {"r²SCAN+rVV10": 4.0, "r²SCAN": 8.3, "PBEsol": 7.5, "LDA": -10.9, "HSE06": 8.4, "methods_agree_on_the_sign": "no"}}, "lowest_of_these": {"r²SCAN+rVV10": "monoclinic", "r²SCAN": "monoclinic", "PBEsol": "monoclinic", "LDA": "monoclinic", "HSE06": "monoclinic"}, "changes": {"from": "ZrO2, stress-free", "the monoclinic (P2₁/c) phase's energy over the polar phase's, in meV per formula unit": {"r²SCAN+rVV10": 11.2, "r²SCAN": 11.3, "PBEsol": 15.4, "LDA": 13.1, "HSE06": 12.0, "methods_agree_on_the_sign": "yes"}, "the antipolar orthorhombic (Pbca) phase's energy over the polar phase's, in meV per formula unit": {"r²SCAN+rVV10": -4.7, "r²SCAN": -5.3, "PBEsol": -5.7, "LDA": -5.5, "HSE06": -5.9, "methods_agree_on_the_sign": "yes"}, "the tetragonal (P4₂/nmc) phase's energy over the polar phase's, in meV per formula unit": {"r²SCAN+rVV10": -22.8, "r²SCAN": -22.1, "PBEsol": -18.5, "LDA": -21.0, "HSE06": -23.3, "methods_agree_on_the_sign": "yes"}, "the polar phase's gap, in eV": {"r²SCAN+rVV10": -3.0, "r²SCAN": -3.02, "PBEsol": -2.79, "LDA": -2.85, "HSE06": -3.52, "methods_agree_on_the_sign": "yes"}, "the polar phase's last filled and first empty levels, in eV": {"HSE06": [3.27, -0.25]}}, "phases": {"polar orthorhombic (Pca2₁)": {"search": "The last vacancy had 61 distinct sites, and r²SCAN+rVV10 refined 6.", "r²SCAN+rVV10": {"a_b_c_A": [5.268, 5.065, 5.039], "volume_per_cation_site_A3": 33.61, "by_element": {"Zr": {"coordination": 6.3, "bond_A": 2.141, "bader_charge_e": 2.53}, "O": {"coordination": 3.4, "bond_A": 2.139, "bader_charge_e": -1.35}}, "mean_anion_shifts_from_fluorite_A": {"tetragonal_along_a": 0.381, "polar_along_c": 0.328, "antipolar_along_c": 0.321}, "rms_shift_from_the_pure_phase_A": 0.06}, "r²SCAN": {"a_b_c_A": [5.28, 5.077, 5.058]}, "PBEsol": {"a_b_c_A": [5.253, 5.054, 5.025]}, "LDA": {"a_b_c_A": [5.213, 5.021, 4.98]}, "gap_eV": {"r²SCAN+rVV10": 1.4, "r²SCAN": 1.38, "PBEsol": 1.08, "LDA": 1.05, "HSE06": 2.0}, "lowest_sites_found": [{"what": "anion vacancy", "bonded_sites": ["Zr", "Zr", "Zr", "Zr"], "nearest_vacancy_A": 3.5}, {"what": "anion vacancy", "bonded_sites": ["Zr", "Zr", "Zr", "Zr"], "nearest_vacancy_A": 3.5}, {"what": "anion vacancy", "bonded_sites": ["Zr", "Zr", "Zr", "Zr"], "nearest_vacancy_A": 5.7}, {"what": "anion vacancy", "bonded_sites": ["Zr", "Zr", "Zr", "Zr"], "nearest_vacancy_A": 5.7}]}, "monoclinic (P2₁/c)": {"search": "The last vacancy had 61 distinct sites, and r²SCAN+rVV10 refined 6.", "r²SCAN+rVV10": {"a_b_c_A": [5.268, 5.121, 5.229], "angles_deg": [90.0, 90.0, 98.9], "volume_per_cation_site_A3": 34.84, "by_element": {"Zr": {"coordination": 6.3, "bond_A": 2.139, "bader_charge_e": 2.53}, "O": {"coordination": 3.4, "bond_A": 2.139, "bader_charge_e": -1.35}}}, "r²SCAN": {"a_b_c_A": [5.312, 5.148, 5.22], "angles_deg": [90.0, 90.0, 99.2]}, "PBEsol": {"a_b_c_A": [5.271, 5.118, 5.209], "angles_deg": [90.0, 90.0, 99.3]}, "LDA": {"a_b_c_A": [5.212, 5.074, 5.181], "angles_deg": [90.0, 90.0, 99.1]}, "gap_eV": {"r²SCAN+rVV10": 0.85, "r²SCAN": 0.86, "PBEsol": 0.53, "LDA": 0.47, "HSE06": 1.36}, "last_filled_and_first_empty_levels'_shifts_from_the_polar_phase_eV": {"HSE06": [0.6, -0.04]}, "lowest_sites_found": [{"what": "anion vacancy", "bonded_sites": ["Zr", "Zr", "Zr", "Zr"], "nearest_vacancy_A": 4.3}, {"what": "anion vacancy", "bonded_sites": ["Zr", "Zr", "Zr"], "nearest_vacancy_A": 4.3}, {"what": "anion vacancy", "bonded_sites": ["Zr", "Zr", "Zr"], "nearest_vacancy_A": 4.0}, {"what": "anion vacancy", "bonded_sites": ["Zr", "Zr", "Zr", "Zr"], "nearest_vacancy_A": 4.0}]}, "antipolar orthorhombic (Pbca)": {"search": "The last vacancy had 61 distinct sites, and r²SCAN+rVV10 refined 6.", "r²SCAN+rVV10": {"a_b_c_A": [5.261, 5.037, 5.04], "volume_per_cation_site_A3": 33.39, "by_element": {"Zr": {"coordination": 6.3, "bond_A": 2.142, "bader_charge_e": 2.53}, "O": {"coordination": 3.4, "bond_A": 2.141, "bader_charge_e": -1.35}}}, "r²SCAN": {"a_b_c_A": [5.27, 5.051, 5.058]}, "PBEsol": {"a_b_c_A": [5.249, 5.025, 5.026]}, "LDA": {"a_b_c_A": [5.214, 4.99, 4.98]}, "gap_eV": {"r²SCAN+rVV10": 1.32, "r²SCAN": 1.3, "PBEsol": 0.98, "LDA": 0.95, "HSE06": 1.9}, "last_filled_and_first_empty_levels'_shifts_from_the_polar_phase_eV": {"HSE06": [0.03, -0.08]}, "lowest_sites_found": [{"what": "anion vacancy", "bonded_sites": ["Zr", "Zr", "Zr", "Zr"], "nearest_vacancy_A": 5.6}, {"what": "anion vacancy", "bonded_sites": ["Zr", "Zr", "Zr", "Zr"], "nearest_vacancy_A": 5.6}, {"what": "anion vacancy", "bonded_sites": ["Zr", "Zr", "Zr", "Zr"], "nearest_vacancy_A": 3.7}, {"what": "anion vacancy", "bonded_sites": ["Zr", "Zr", "Zr", "Zr"], "nearest_vacancy_A": 3.7}]}, "tetragonal (P4₂/nmc)": {"search": "The last vacancy had 59 distinct sites, and r²SCAN+rVV10 refined 6.", "r²SCAN+rVV10": {"a_b_c_A": [5.176, 5.07, 5.07], "volume_per_cation_site_A3": 33.26, "by_element": {"Zr": {"coordination": 6.4, "bond_A": 2.158, "bader_charge_e": 2.55}, "O": {"coordination": 3.4, "bond_A": 2.157, "bader_charge_e": -1.36}}, "rms_shift_from_the_pure_phase_A": 0.06, "share_of_Hf_and_Zr_with_eight_bonds_of_those_that_vacancies_allow": 1}, "r²SCAN": {"a_b_c_A": [5.198, 5.081, 5.081]}, "PBEsol": {"a_b_c_A": [5.152, 5.057, 5.057]}, "LDA": {"a_b_c_A": [5.092, 5.02, 5.02]}, "gap_eV": {"r²SCAN+rVV10": 0.99, "r²SCAN": 1.01, "PBEsol": 0.7, "LDA": 0.56, "HSE06": 1.53}, "last_filled_and_first_empty_levels'_shifts_from_the_polar_phase_eV": {"HSE06": [0.73, 0.25]}, "lowest_sites_found": [{"what": "anion vacancy", "bonded_sites": ["Zr", "Zr", "Zr", "Zr"], "nearest_vacancy_A": 4.4}, {"what": "anion vacancy", "bonded_sites": ["Zr", "Zr", "Zr", "Zr"], "nearest_vacancy_A": 4.4}, {"what": "anion vacancy", "bonded_sites": ["Zr", "Zr", "Zr", "Zr"], "nearest_vacancy_A": 4.4}, {"what": "anion vacancy", "bonded_sites": ["Zr", "Zr", "Zr", "Zr"], "nearest_vacancy_A": 4.4}]}, "non-polar orthorhombic (Pbcn)": {"not_found": "The Pbcn phase wasn't found with fewer vacancies, so there was no cell to put these in."}}, "r²SCAN+rVV10_structure_of_the_polar_phase": {"cell_A": [[10.535, 0.0, 0.0], [0.0, 10.13, 0.0], [0.0, 0.0, 10.078]], "fractional_positions": {"Zr": "0.0173 0.0075 0.0039; 0.0163 0.0087 0.4980; 0.9827 0.2445 0.2529; 0.9836 0.2406 0.7504; 0.0157 0.5099 0.9994; 0.0164 0.5099 0.5009; 0.9842 0.7427 0.2505; 0.9842 0.7410 0.7507; 0.2387 0.0107 0.2481; 0.2329 0.0083 0.7493; 0.2648 0.2405 0.0011; 0.2650 0.2400 0.4953; 0.2344 0.5096 0.2505; 0.2347 0.5067 0.7499; 0.2659 0.7399 0.0000; 0.2653 0.7428 0.4997; 0.5146 0.0092 0.9981; 0.5170 0.0065 0.4995; 0.4832 0.2429 0.2504; 0.4843 0.2400 0.7491; 0.5163 0.5075 0.9986; 0.5160 0.5067 0.5013; 0.4830 0.7413 0.2489; 0.4826 0.7417 0.7519; 0.7332 0.0084 0.2485; 0.7340 0.0072 0.7523; 0.7685 0.2446 0.0010; 0.7658 0.2401 0.5020; 0.7336 0.5104 0.2516; 0.7358 0.5087 0.7460; 0.7662 0.7414 0.9980; 0.7639 0.7402 0.5025", "O": "0.1217 0.1464 0.3675; 0.1311 0.1454 0.6264; 0.1166 0.1465 0.8849; 0.0655 0.4097 0.1814; 0.1850 0.4146 0.4349; 0.0644 0.4118 0.6852; 0.1869 0.4117 0.9348; 0.1316 0.6455 0.1261; 0.1172 0.6467 0.3755; 0.1335 0.6446 0.6255; 0.1177 0.6440 0.8753; 0.0654 0.9160 0.1884; 0.1871 0.9155 0.4395; 0.0623 0.9128 0.6857; 0.1853 0.9099 0.9326; 0.3809 0.1034 0.1333; 0.3815 0.1041 0.6183; 0.3689 0.1036 0.8750; 0.3096 0.3347 0.1876; 0.4351 0.3322 0.4359; 0.3162 0.3372 0.6875; 0.4402 0.3318 0.9410; 0.3821 0.6026 0.1250; 0.3672 0.6056 0.3755; 0.3875 0.6086 0.6248; 0.3678 0.6019 0.8756; 0.3146 0.8350 0.1835; 0.4319 0.8430 0.4289; 0.3134 0.8393 0.6849; 0.4363 0.8350 0.9365; 0.6329 0.1451 0.1181; 0.6131 0.1429 0.3753; 0.6319 0.1467 0.6344; 0.5621 0.4170 0.1880; 0.6851 0.4096 0.4342; 0.5649 0.4146 0.6858; 0.6832 0.4093 0.9332; 0.6327 0.6464 0.1249; 0.6164 0.6479 0.3845; 0.6197 0.6447 0.8683; 0.5659 0.9118 0.1865; 0.6878 0.9127 0.4340; 0.5665 0.9057 0.6794; 0.6840 0.9151 0.9357; 0.8893 0.1101 0.1263; 0.8662 0.1057 0.3757; 0.8824 0.1021 0.6256; 0.8624 0.1076 0.8760; 0.8126 0.3407 0.1864; 0.9357 0.3374 0.4376; 0.8160 0.3355 0.6834; 0.9362 0.3401 0.9328; 0.8823 0.6064 0.1260; 0.8670 0.6059 0.3760; 0.8816 0.6040 0.6259; 0.8679 0.6045 0.8762; 0.8167 0.8412 0.1820; 0.9361 0.8373 0.4376; 0.8097 0.8309 0.6901; 0.9357 0.8368 0.9355"}}, "run_times": ["one phase's search with PET-MAD, and its r²SCAN+rVV10 relaxations in our DFT code, 5 runs (96 atoms): 53 to 155 s each on 4 vCPUs (AMD EPYC).", "r²SCAN+rVV10 single points in our DFT code with a vacancy on each distinct site, and relaxations with steps from PET-MAD, 14 runs (92 to 95 atoms): 290 to 2,582 s each on 4 vCPUs (AMD EPYC).", "tighter r²SCAN+rVV10 relaxations of the phases in our DFT code, 4 runs (92 atoms): 90 to 147 s each on 8 vCPUs (Intel Xeon).", "r²SCAN+rVV10 single points in our DFT code with a vacancy on each distinct site, and relaxations with steps from PET-MAD, 2 runs (92 to 93 atoms): 801 to 1,121 s each on 8 vCPUs (AMD EPYC).", "r²SCAN+rVV10 single points in our DFT code, with a search for lower electronic states and Bader charges (92 atoms): 1,386 s on 16 vCPUs (AMD EPYC).", "the phases, bands and saddle relaxed again in r²SCAN, in our DFT code, with steps from PET-MAD (92 atoms): 22,005 s on 8 vCPUs (AMD EPYC).", "tighter r²SCAN relaxations of the phases in our DFT code (92 atoms): 273 s on 8 vCPUs (Intel Xeon).", "r²SCAN single points in our DFT code, with a search for lower electronic states (92 atoms): 1,557 s on 8 vCPUs (Intel Xeon).", "the phases, bands and saddle relaxed again in PBEsol, in our DFT code, with steps from PET-MAD (92 atoms): 24,918 s on 8 vCPUs (Intel Xeon).", "tighter PBEsol relaxations of the phases in our DFT code (92 atoms): 512 s on 8 vCPUs (Intel Xeon).", "PBEsol single points in our DFT code, with a search for lower electronic states (92 atoms): 918 s on 8 vCPUs (Intel Xeon).", "the phases, bands and saddle relaxed again in LDA, in our DFT code, with steps from PET-MAD (92 atoms): 20,231 s on 8 vCPUs (Intel Xeon).", "tighter LDA relaxations of the phases in our DFT code (92 atoms): 172 s on 8 vCPUs (Intel Xeon).", "LDA single points in our DFT code, with a search for lower electronic states (92 atoms): 701 s on 8 vCPUs (Intel Xeon).", "HSE06 single points in our DFT code, with a search for lower electronic states (92 atoms): 224 s on one H100."]}